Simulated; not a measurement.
{"formula": "V6IrAl", "space_group": "Amm2", "property": "relaxed structure and formation energy", "method": {"name": "r²SCAN", "program": "dft", "known_error": "On alloys and other crystals with few anions or none in our tests, it missed measured formation enthalpies by 0.05 eV per atom and volumes by 1.5% on average. Its competing phases and elements may have used any of our builds. Put on one zero, their energies agreed within 0.13 meV per atom in nine of ten, but about one magnetic run in fifty ended in another state."}, "notes": ["A learned potential took the relaxation's first steps, and DFT finished it. No distortion of lower symmetry was looked for, except any that an order of spins or orbitals brings, so the crystal may be unstable against one.", "The values with spin–orbit coupling rest on a further run, with no atom moved. All the others leave it out.", "The hull is built from a list of measured and predicted phases of these elements, in the same method. Most of those were relaxed by a learned potential and then loosely by DFT, which in a few left the potential's cell as it was.", "In our tests the cohesive energies of 22 transition metals missed by 0.4 eV per atom on average, and a compound carries its elements' errors in proportion.", "The states at the Fermi level are averaged over about 0.1 eV.", "A label such as V1 counts that element's sites, in the structure's order.", "The formation energy is relative to bcc V, fcc Ir and fcc Al."], "structure": {"cell": {"a": 4.209, "b": 6.006, "c": 8.49}, "sites": [["V", "2a", 0, 0, 0], ["V", "2b", 0.5, 0, 0.2599], ["V", "4d", 0, 0.2358, 0.2557], ["V", "4e", 0.5, 0.2399, 0.0115], ["Ir", "2a", 0, 0, 0.5155], ["Al", "2b", 0.5, 0, 0.7607]], "relaxed_in": "r²SCAN", "before_relaxation": {"source": "a calculated one from the Alexandria database", "space_group": "Amm2", "cell": {"a": 4.239, "b": 6.046, "c": 8.528}, "sites": [["V", "2a", 0, 0, 0], ["V", "2b", 0.5, 0, 0.2598], ["V", "4d", 0, 0.2356, 0.2556], ["V", "4e", 0.5, 0.2392, 0.0119], ["Ir", "2a", 0, 0, 0.5149], ["Al", "2b", 0.5, 0, 0.7603]]}}, "values": {"formation_energy_eV_per_atom": -0.339, "energy_above_hull_meV_per_atom": 81, "cohesive_energy_eV_per_atom": 5.18, "band_gap_eV": 0.0, "states_at_fermi_level_per_eV_per_atom": 0.41, "unenhanced_sommerfeld_coefficient_mJ_per_K2_per_mol_of_atoms": 0.96, "density_g_per_cm3": 8.12, "volume_Å3_per_atom": 13.42, "magnetic_order": "none", "formation_energy_with_spin_orbit_eV_per_atom": -0.343, "band_gap_with_spin_orbit_eV": 0.0, "states_at_fermi_level_with_spin_orbit_per_eV_per_atom": 0.41, "dimensions_of_bonding": 3, "is_polar": true, "nearest_neighbours_Å": {"V–V": 2.54, "V–Al": 2.57, "V–Ir": 2.58}, "neighbours": {"V1": "10 V (8 at 2.55 to 2.61 and 2 at 3.05 Å), 2 Al at 2.93 Å and 2 Ir at 3.01 Å", "V2": "10 V (8 at 2.54 to 2.65 and 2 at 3.05 Å), 2 Al at 3.00 Å and 2 Ir at 3.02 Å", "V3": "10 V at 2.54 to 3.17 Å, 2 Ir at 2.58 and 2.62 Å and 2 Al at 2.64 Å", "V4": "10 V at 2.55 to 3.12 Å, 2 Al at 2.57 and 2.63 Å and 2 Ir at 2.62 Å", "Ir": "12 V (8 at 2.58 to 2.62 and 4 at 3.01 to 3.02 Å) and 2 Al at 2.96 Å", "Al": "12 V at 2.57 to 3.00 Å and 2 Ir at 2.96 Å"}, "lowest_mixture_of_other_formulas": [{"formula": "V3Al", "space_group": "Fm-3m", "share_of_atoms": 0.5, "formation_energy_eV_per_atom": -0.278, "structure_is_from": "our own calculations"}, {"formula": "V3Ir", "space_group": "Pm-3n", "share_of_atoms": 0.5, "formation_energy_eV_per_atom": -0.563, "structure_is_from": "the Materials Project"}], "energy_above_that_mixture_meV_per_atom": 81}, "notes_on_the_results": {"notes": ["Another structure of this formula, one from OQMD in space group Pm-3, lies 51 meV per atom below the crystal. That structure has a formation energy of −0.390 eV per atom and 13.5 Å³ per atom, and is listed with 8 atoms in its primitive cell. On its own mesh of k-points, that structure's gap is zero in r²SCAN.", "No lower state came from starting with parallel or opposed spins."]}, "run_times": {"relaxation_and_ground_state": ["The learned potential PET-OMat, first guess at the structure, which DFT may not use (8 atoms): 5 s on 4 vCPUs (AMD EPYC).", "r²SCAN single point, 13 runs (8 atoms): from 18 s (288 k-points, light settings) to 59 s (288 k-points, spin-polarised, light settings) on 4 vCPUs (Intel Xeon), summing to 7.7 min.", "r²SCAN relaxation (8 atoms, 441 k-points, 5 steps): 13 s on 16 vCPUs (Intel Xeon).", "r²SCAN single point with band energies (8 atoms, 420 k-points, bands at 346 k-points): 14 s on 16 vCPUs (Intel Xeon).", "r²SCAN single point with density of states (8 atoms, 216 k-points, 1,728-point k-mesh for the density of states): 19 s on 16 vCPUs (Intel Xeon).", "r²SCAN+SOC single point with density of states (8 atoms, 216 k-points, 1,728-point k-mesh for the density of states): 67 s on 16 vCPUs (Intel Xeon).", "Together these used 61 vCPU-minutes."]}}